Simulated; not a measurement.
{"fragment": "SiI2N(C(CH3)(NCH(CH3)2))(CH(CH3)2)", "formula": "SiC8H17N2I2", "face": "NiSi₂(111)", "about": "Part of a network of reactions for the thermal atomic layer deposition of NiSi2 on itself. The slab was cut from the crystal at rev-vdW-DF2's lattice (a = 5.437 Å), and is 10.9 Å thick, with its lowest 50% of atoms held and Si outermost. In rev-vdW-DF2 it had the lowest surface energy of 18 endings of 9 low-index faces that aren't polar, each in its smallest cell, at chemical potentials midway between those of the film's equilibria with its two neighbouring solids. In rev-vdW-DF2's tests of this slab with Cl, CO and an adatom, a finer k-mesh than the energies' moved an energy of adsorption by up to 0.02 eV (2.5%), a wider cell (where the site was the same) by 0.009 eV (1.1%), and more held layers by 0.01 eV (1.2%), where the percentages are of those energies' mean size.", "method": "Plane-wave PAW DFT. rev-vdW-DF2 made the structures and vibrations, from starts that learned potentials proposed, and r²SCAN+rVV10, optB88-vdW and RPBE are single points on those structures. optB88-vdW is close kin to rev-vdW-DF2, so their agreement shows little, and RPBE has no dispersion, so it binds large fragments too weakly. A star marks what is adsorbed. Each fragment is alone in its cell on a clean face, where a film that grows is crowded and rough. Energies are electronic, with no zero-point energy unless they say so. The slab is Ni48Si96, with its lowest 72 atoms held, in a cell of 1.54 nm² by 30 Å, with a dipole correction. Its k-mesh is 2×2 shifted for structures and 2×2 shifted for energies, which are extrapolated from a Gaussian smearing of 0.2 eV. Each energy had a search for lower electronic states. rev-vdW-DF2's also tested for a magnet, and the other methods have spin only where it found one. Free molecules and solids were relaxed in rev-vdW-DF2 too, in cells and meshes of their own, and each method has one cutoff for them and the slab. Atoms count as bonded within 1.22 times the sum of their covalent radii plus 0.1 Å, and hollows of different stacking aren't told apart. Wavenumbers are with the slab held still, so by the reduced mass the stretch of a bond to one of its atoms is too low, by up to about half where that atom is much the lighter.", "search": "The learned potential PET-MAD relaxed 112 starts, which were made by docking it at random sites. It then tried 96 changes to the lowest. Another learned potential relaxed 144 more starts. DFT relaxed 4 of the proposed structures.", "known_errors": ["Against 9 binding energies of H, O and small molecules on Ru, Rh and Ir, derived from measurements, the mean absolute error was 0.33 eV (29% of the mean size) in rev-vdW-DF2, 0.49 (43%) in r²SCAN+rVV10, 0.33 (29%) in optB88-vdW and 0.29 (25%) in RPBE. In rev-vdW-DF2, all of them were too strong. RPBE's error is mostly that of NH₃ and two alkanes, which it binds too weakly or not at all. In rev-vdW-DF2, 7 differences between them of over 0.2 eV (0.61 on average) were 25% off, and 100% had the right sign. So rev-vdW-DF2 missed our pass mark (0.2 eV and 25%, with differences under 50% off and 85% right in sign). Trends between faces are barely tested. No measured case had a halogen, a precursor or a large ligand, or was on Mo or a compound.", "A random 75 early fragments were searched again, about three times as hard and from another seed. In rev-vdW-DF2 that found a state over 0.1 eV lower (3% of a mean formation energy) in 6 of them, by at most 0.8 eV. The larger ones among them had had about 50 to 65 starts on PET-MAD, where later ones have 112."], "first_starts_that_became_something_else_on_PET-MAD": {"SiIN(C(CH3)(NCH(CH3)2))(CH(CH3)2)* + I*": 27, "[CH3][CH]([CH3])[N]1[C]2([CH3])[N]([CH]([CH3])[CH3])[Si]12[I]* + I*": 9, "SiN(C(CH3)(NCH(CH3)2))(CH(CH3)2)* + 2 I*": 4, "CH3CH(CH3)NCCH3* + SiINCH(CH3)2* + I*": 3, "others": 12}, "formation_energy_eV": {"reaction": "8 CH4(g) + 2 NH3(g) + SiH4(g) + 2 HI(g) → SiI2N(C(CH3)(NCH(CH3)2))(CH(CH3)2)* + 13.5 H2(g)", "rev-vdW-DF2": 3.58, "r²SCAN+rVV10": 4.33, "optB88-vdW": 3.25, "RPBE": 7.86, "range": "4.61 eV, 97% of their mean size (1.08 eV without RPBE)", "signs": "agree"}, "in_rev-vdW-DF2": {"bonded": "N to 1 Si; Si to 1 Si", "bonds_to_the_slab_Å": {"N6–Si(s)": [2.03], "Si28–Si(s)": [2.33]}, "own_bonds_Å": {"C1–C5": 1.51, "C5–N6": 1.31, "N6–C7": 1.5, "C7–C9": 1.53, "C7–C13": 1.53, "C5–N17": 1.4, "N17–C18": 1.52, "C18–C20": 1.53, "C18–C24": 1.54, "N17–Si28": 1.79, "Si28–I29": 2.52, "Si28–I30": 2.53}, "bader_charge_e": -0.44, "bader_charges_e": {"C1": 0.02, "C5": 0.99, "N6": -1.29, "C7": 0.27, "C9": 0.02, "C13": 0.02, "N17": -1.4, "C18": 0.29, "C20": 0.01, "C24": 0.02, "Si28": 1.3, "I29": -0.46, "I30": -0.43}, "work_function_eV": {"clean": 4.74, "with_it": 3.77}, "largest_move_of_a_slab_atom_Å": 0.23, "wavenumbers_cm-1": "19 30 38 48 54 59 68 79 90 96 113 129 148 158 165 173 185 201 206 217 254 281 297 326 343 348 369 390 418 449 473 536 558 582 712 761 819 866 896 908 911 921 935 967 1002 1017 1089 1107 1109 1126 1144 1154 1226 1276 1314 1341 1351 1356 1361 1368 1375 1381 1409 1422 1426 1428 1434 1439 1448 1449 1457 1461 1529 2843 2935 2942 2942 2944 2955 2969 2999 3005 3006 3015 3018 3019 3026 3043 3048 3122", "poses_and_their_eV_above_it_on_the_structures_mesh": [["N to 1 Si; Si to 1 Si", 0.0], ["N to 1 Si; Si to 1 Si", 0.04], ["N to 1 Si; Si to 1 Si", 0.2], ["C to 1 Si; N to 1 Si; Si to 1 Si", 0.22]], "structure_Å": "C1 0.00 0.00 4.61; H2 0.92 -0.52 4.94; H3 0.10 1.05 4.87; H4 -0.85 -0.42 5.16; C5 -0.23 -0.20 3.13; N6 0.13 0.68 2.23; C7 0.72 2.00 2.64; H8 0.96 2.45 1.66; C9 2.07 1.88 3.34; H10 2.60 2.84 3.22; H11 2.01 1.67 4.42; H12 2.70 1.11 2.87; C13 -0.28 2.97 3.26; H14 0.17 3.97 3.26; H15 -0.56 2.73 4.30; H16 -1.20 3.01 2.66; N17 -0.86 -1.40 2.77; C18 -0.28 -2.68 3.36; H19 -0.74 -3.45 2.72; C20 1.23 -2.74 3.16; H21 1.57 -3.78 3.34; H22 1.53 -2.45 2.15; H23 1.77 -2.10 3.88; C24 -0.65 -3.00 4.81; H25 0.05 -2.54 5.53; H26 -0.58 -4.09 4.95; H27 -1.67 -2.71 5.07; Si28 -2.57 -1.36 2.24; I29 -3.61 0.64 3.37; I30 -3.83 -3.34 3.17; Si(s) 0.16 0.52 0.22; Si(s) -3.06 -1.34 -0.04"}, "run_times": ["a search for a fragment's poses with the learned potential PET-MAD (174 atoms): 2,167 s on 16 vCPUs (AMD EPYC).", "relaxations with a learned potential, and not DFT (174 atoms): 41 s on one shared H100.", "rev-vdW-DF2 relaxation of a slab, 5 runs (144 to 174 atoms): 56 to 612 s each on 16 vCPUs (AMD EPYC, Intel Xeon).", "rev-vdW-DF2 single point on a slab, with a search for lower electronic states, 3 runs (144 to 174 atoms): 43 to 837 s each on 16 vCPUs (AMD EPYC).", "r²SCAN+rVV10 single point on a slab, with a search for lower electronic states, 2 runs (144 to 174 atoms): 229 to 319 s each on 16 vCPUs (AMD EPYC).", "optB88-vdW single point on a slab, with a search for lower electronic states, 2 runs (144 to 174 atoms): 49 to 97 s each on 16 vCPUs (AMD EPYC).", "RPBE single point on a slab, with a search for lower electronic states, 2 runs (144 to 174 atoms): 35 to 54 s each on 16 vCPUs (AMD EPYC).", "rev-vdW-DF2 force constants of an adsorbate by finite differences in the DFT code, 5 runs (174 atoms): 1,236 to 2,164 s each on 16 vCPUs (AMD EPYC, Intel Xeon)."]}